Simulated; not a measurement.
{"formula": "HfTa2C3", "space_group": "Immm", "property": "phonon-limited electrical resistivity", "method": {"name": "Harmonic phonons and their coupling to the electrons by linear response in PBEsol, with spin–orbit coupling, and then the Boltzmann equation, whose result our own script scales to the converged plasma energy", "program": "dft", "known_error": "In our tests on 16 heavy metals it gave 0.6 to 1.3 times the measured resistivities, and typically 0.85 times."}, "notes": ["The mesh of phonons stands for a supercell 11 Å wide. The electrons' smearing of 0.4 eV, with which the phonons were calculated, can hide a weak charge-density wave. For the sums over the Fermi surface, the phonons and their coupling were interpolated onto a much denser mesh.", "The resistivity that is given without an axis is the inverse of the conductivity's mean over directions, the mean free path is a mean too, and the plasma energy a root mean square.", "In our tests on 19 superconductors, which were without spin–orbit coupling, λ in PBEsol missed the value inferred from experiment by a factor of 1.4 on average.", "It's in PBEsol since we don't run r²SCAN's linear response with spin–orbit coupling."], "caution": "Some of these results are doubtful; see the notes after them.", "values": {"resistivity_300K_microohm_cm": 16, "resistivity_by_axis_300K_microohm_cm": {"a": 15, "b": 16, "c": 17}, "resistivity_rise_300K_percent_per_K": 0.43, "resistivity_77K_microohm_cm": 2.1, "resistivity_of_8nm_wire_along_best_of_three_axes_300K_microohm_cm": 21, "current_weighted_mean_free_path_300K_nm": 6.1, "drude_lifetime_300K_fs": 6.9, "electronic_thermal_conductivity_by_wiedemann_franz_300K_W_per_m_K": 46, "plasma_energy_eV": 6.7, "plasma_energy_by_axis_eV": {"a": 6.8, "b": 7.1, "c": 6.2}, "root_mean_square_fermi_speed_1e6_m_per_s": 0.83, "states_of_both_spins_at_fermi_level_per_eV_per_atom": 0.28, "electron_phonon_coupling_lambda": 0.59, "transport_electron_phonon_coupling": 0.73, "phonon_energy_below_which_half_of_the_transport_coupling_lies_meV": 19, "phonon_energy_below_which_half_of_the_resistivity_at_77K_lies_meV": 15}, "structure": {"cell": {"a": 3.192, "b": 4.511, "c": 9.583}, "sites": [["Hf", "2a", 0, 0, 0], ["Ta", "4i", 0, 0, 0.3349], ["C", "2d", 0.5, 0, 0.5], ["C", "4j", 0.5, 0, 0.1702]], "relaxed_in": "r²SCAN", "starting_structure": "a calculated one from the Alexandria database"}, "ground_state": {"method": "r²SCAN", "program": "dft", "energy_above_hull_meV_per_atom": 4, "magnetic_order": "none"}, "notes_on_the_results": {"notes": ["The values aren't for the structure given, but for the one to which it relaxes again in PBEsol without spin–orbit coupling, where its volume is 1.7% smaller.", "In μΩ cm, the resistivity is 1207 times the transport coupling, λ_tr, over the square of the plasma energy in eV, times 0.83 for how fully 300 K excites the phonons, and times 0.97 for the rest: the current favours the states that scatter least, and the bands change within kT of the Fermi level. The rise with temperature and the value at 77 K are by Ziman's formula, which at 77 K lay 10 to 80% above the full Boltzmann equation in our tests.", "The wire is a square one along b, the best of three directions at right angles, whose walls scatter every electron diffusely. Wires in other directions may differ: in our two tests on cubic metals, they gave up to 7% more in NiAl, and about twice as much in ReO₃.", "The mean free path isn't scaled to the converged plasma energy, and its convergence with the mesh for the Fermi surface wasn't checked. With an eighth of the points on the mesh for the Fermi surface, the resistivity comes out 1% lower, and the wire's differs by 1%. The full mesh's density of states is within 3% of the converged one. The phonons' own mesh wasn't refined. At q = (0, 0.5, 0.5) and q = (0.5, 0, 0.5) in the reciprocal axes of the cell that is given, where a distortion would double the primitive cell, the phonons are merely interpolated, so an instability there could be missed."]}, "run_times": {"this_property": ["PBEsol single point, 2 runs (6 atoms): 5 s (128 k-points) and 6 s (1,296 k-points) on 4 vCPUs.", "PBEsol relaxation, 2 runs (6 atoms): 14 s (1,296 k-points, 5 steps) and 23 s (540 k-points, 7 steps) on 4 vCPUs (AMD EPYC).", "PBEsol+SOC DFPT electron–phonon coupling with its ground state, Boltzmann resistivity and Eliashberg equations (6 atoms, 864 k-points, 32-point q-mesh, 16,384-point fine k- and q-mesh): 1.9 h on 60 vCPUs (AMD EPYC).", "Together these used 112 vCPU-hours."]}}